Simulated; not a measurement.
{"formula": "NpCCl", "space_group": "C2/m", "property": "Bader charges", "method": {"name": "r²SCAN+rVV10, with Bader's analysis of the density", "program": "our DFT code", "known_error": "In our tests on over 100 crystals, our DFT code's and VASP's mean charges of an element differed by 0.01 e in the median, and by about 0.3 e at most, in perchlorates, where our DFT code's match a calculation with all the electrons."}, "notes": ["A Bader charge is not an oxidation state: in a salt it's usually smaller, and in an alloy it also counts how the atoms share the space.", "Our own script averages the atoms' charges, and gives any maximum of the density on a bond between two like atoms of a non-metal or metalloid to those atoms.", "The values leave out spin–orbit coupling.", "The remaining notes are on the crystal's structure and ground state.", "A partly filled 5f shell has several states in r²SCAN, and a calculation can end in one that is up to 0.1 eV per atom above the lowest, with another gap and another ranking of the magnetic orders.", "The ground state's moments on neptunium are the spins alone, without the orbital moments that spin–orbit coupling brings. The real moments on neptunium, and their order, may be quite different, or they may vanish.", "r²SCAN puts the filled 5f levels of neptunium too high and the empty ones too low, so the real gap may be much wider than r²SCAN's.", "With spin–orbit coupling a gap in r²SCAN+rVV10 is usually too narrow, so it needn't be nearer the real one than the gap without.", "r²SCAN+rVV10 can choose the wrong magnetic order, or give one to a crystal that really has none."], "caution": "The crystal's structure or ground state is in some doubt; see the notes after the results.", "structure": {"cell": {"a": 7.268, "b": 3.701, "c": 9.187, "beta": 93.53}, "sites": [["Np", "4i", 0.1501, 0, 0.1551], ["C", "4i", 0.419, 0, 0.0331], ["Cl", "4i", 0.1651, 0, 0.6546]], "relaxed_in": "r²SCAN+rVV10", "starting_structure": "a calculated one from the Alexandria database"}, "values": {"mean_charges_e": {"Np": 1.84, "C": -1.12, "Cl": -0.72}, "mean_basin_volumes_Å3": {"Np": 19.6, "C": 12.1, "Cl": 29.8}}, "ground_state": {"method": "r²SCAN+rVV10", "program": "our DFT code", "energy_above_hull_meV_per_atom": 0, "magnetic_order": "antiferromagnetic", "kind_of_order_is_decided_in_this_method": false}, "notes_on_the_results": {"notes": ["The remaining notes are on the crystal's structure and ground state.", "Its orders lie further apart than couplings of spins could put them, mostly by their fillings of the 5f orbitals, so the order is in doubt."]}, "run_times": {"this_property": ["Our DFT code, r²SCAN+rVV10 single point with Bader charges (12 atoms, 160 k-points, spin-polarised): 56 s on 16 vCPUs (Intel Xeon)."]}}